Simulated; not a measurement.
{"formula": "Nb4GaSnC2", "space_group": "P-6m2", "property": "electron–phonon coupling and superconductivity", "method": {"name": "Harmonic phonons and their coupling to the electrons by linear response in PBEsol, with spin–orbit coupling, and then the isotropic Eliashberg equations, with an assumed μ* of 0.13, the conventional value (arXiv:cond-mat/9604124), which we take at the phonons' root mean square energy", "program": "dft", "known_error": "In our tests on 11 heavy superconductors it gave 0.4 to 3.4 times the measured transition temperatures, and typically 0.8 times."}, "notes": ["The mesh of phonons stands for a supercell 13 Å wide. The electrons' smearing of 0.4 eV, with which the phonons were calculated, can hide a weak charge-density wave. For the sums over the Fermi surface, the phonons and their coupling were interpolated onto a much denser mesh.", "Our own script gets the gap at 0 K, which is Δ and not 2Δ, from the isotropic transition by Mitrović's fit, the coherence length from that gap, and the penetration depth from λ and the plasma energy, as means over directions for a crystal without defects.", "It's in PBEsol since we don't run r²SCAN's linear response with spin–orbit coupling."], "caution": "Some of these results are doubtful; see the notes after them.", "structure": {"cell": {"a": 3.198, "c": 13.68}, "sites": [["Nb", "2g", 0, 0, 0.3294], ["Nb", "2h", "1/3", "2/3", 0.1561], ["Ga", "1a", 0, 0, 0], ["Sn", "1d", "1/3", "2/3", 0.5], ["C", "2i", "2/3", "1/3", 0.2426]], "relaxed_in": "r²SCAN", "starting_structure": "a calculated one from the Open Quantum Materials Database"}, "values": {"electron_phonon_coupling_lambda": 0.48, "lambda_by_the_element_that_moves": {"Nb": 0.28, "Ga": 0.07, "Sn": 0.06, "C": 0.07}, "three_lowest_branches_share_of_lambda_percent": 15, "most_strongly_coupled_share_of_the_zone_that_gives_half_of_lambda_percent": 44, "superconducting_temperature_K": 1.3, "superconducting_temperature_at_other_mu_star_K": {"0.10": 2.4, "0.16": 0.65}, "superconducting_temperature_anisotropic_K": 1.6, "superconducting_temperature_by_mcmillans_formula_K": 1.6, "superconducting_temperature_by_allen_and_dynes_formula_K": 1.6, "superconducting_gap_meV": 0.2, "gap_spread_percent": 57, "london_penetration_depth_nm": 51, "coherence_length_nm": 370, "sommerfeld_coefficient_with_phonon_enhancement_mJ_per_K2_per_mol_of_formula_units": 13, "states_of_both_spins_at_fermi_level_per_eV_per_atom": 0.46, "plasma_energy_eV": 4.7, "root_mean_square_fermi_speed_1e6_m_per_s": 0.52, "coupling_weighted_logarithmic_mean_phonon_energy_meV": 24, "coupling_weighted_root_mean_square_phonon_energy_meV": 35, "lambda_times_mean_square_phonon_energy_meV2": 590, "phonon_energy_below_which_half_of_lambda_lies_meV": 23, "highest_phonon_energy_meV": 81}, "ground_state": {"method": "r²SCAN", "program": "dft", "energy_above_hull_meV_per_atom": 9, "magnetic_order": "none"}, "notes_on_the_results": {"notes": ["The values aren't for the structure given, but for the one to which it relaxes again in PBEsol without spin–orbit coupling, where its volume is 2.1% smaller.", "The anisotropic transition temperature is from equations that let the gap vary over the Fermi surface, and follow the density of states away from the Fermi level. At a quarter of that temperature, the middle 90% of the states at the Fermi level have gaps of 0.16 to 0.29 meV, a spread of 57% of their mean.", "With an eighth of the points on the mesh for the Fermi surface, λ comes out within 1%, and the transition within 0.1 K. The full mesh's density of states is within 3% of the converged one. The phonons' own mesh wasn't refined. At q = (0, 0, 0.5) and q = (0.5, 0, 0.5) in the reciprocal axes of the cell that is given, where a distortion would double the primitive cell, the phonons are merely interpolated, so an instability there could be missed."]}, "run_times": {"this_property": ["PBEsol single point, 2 runs (8 atoms): 6 s (98 k-points) and 17 s (1,024 k-points) on 4 vCPUs (Intel Xeon).", "PBEsol relaxation, 2 runs (8 atoms, 5 steps): 15 s (432 k-points) and 22 s (1,024 k-points) on 4 vCPUs (Intel Xeon).", "PBEsol+SOC DFPT electron–phonon coupling with its ground state, Boltzmann resistivity and Eliashberg equations (8 atoms, 432 k-points, 16-point q-mesh, 8,192-point fine k- and q-mesh): 56 min on 60 vCPUs (Intel Xeon).", "Together these used 56 vCPU-hours."]}}